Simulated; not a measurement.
{"formula": "HfRh2Pt", "space_group": "P4/mmm", "property": "optical response and colour of a metal", "method": {"name": "r²SCAN", "program": "dft", "known_error": "In our tests on 21 metals, its reflectance near 633 nm missed the measured one by 4 percentage points in the median, but by 19 to 28 in copper, TiN and AuAl₂, and in an earlier test by 38 in VN."}, "notes": ["The spectrum is that of independent particles, without local fields or spin–orbit coupling. The free electrons' damping isn't calculated, but taken as 0.1 eV. The transitions between bands are smeared by 0.1 eV, and their lifetimes, which would smooth peaks and dips, are left out.", "A reflectance is a flat surface's at normal incidence, and the colour is that of its mirror reflection in daylight. They and ε are means over polarisations. The film is free-standing and has that mean ε, and the sunlight is AM1.5G. The sphere is far smaller than the wavelength, and a value for a range is a mean over photon energy. The dip is the lowest clear local minimum from 390 to 750 nm, and its place is only rough.", "The lowest plasmon is taken as the first energy at which ε₁ rises through zero with an ε₂ under 2, or under 5 if that zero is sharp. The strongest peak of energy loss can lie far higher. Over 8 eV ε₁ often grazes zero, so the plasmon can be many eV wide, and another zero could have counted. Its energy hasn't been tested against measurement."], "structure": {"cell": {"a": 3.971, "c": 3.881}, "sites": [["Hf", "1a", 0, 0, 0], ["Rh", "2e", 0, 0.5, 0.5], ["Pt", "1c", 0.5, 0.5, 0]], "relaxed_in": "r²SCAN", "starting_structure": "a calculated one from the Alexandria database"}, "values": {"unscreened_plasma_energy_of_free_electrons_eV": 5.56, "polarisation_of_plasmon_and_onset": "none, as they are those of the mean ε", "lowest_plasmon_eV": 22.76, "interband_onset_eV": null, "reflectance_percent": {"450 nm": 58, "550 nm": 42, "633 nm": 48, "650 nm": 50}, "permittivity_at_633_nm": {"ε1": 2.0, "ε2": 16}, "dip_in_reflectance": {"wavelength_nm": 570, "reflectance_percent": 42}, "interband_ε2": {"0.5 eV": 15, "0.75 eV": 35, "1 eV": 36, "1.25 eV": 29, "1.5 eV": 28, "2 eV": 15, "3 eV": 26, "5 eV": 11}, "colour_CIELAB": {"L*": 72, "a*": 7, "b*": -13, "C*": 15}, "sunlight_absorbed_by_an_opaque_piece_percent": 43, "daylight_through_a_10_nm_film_percent": 28, "width_of_hyperbolic_range_eV": 0.0, "absorption_of_a_small_sphere_in_water_um2_per_um3": {"400 to 700 nm": 9.0, "700 to 1350 nm": 4.9}, "mean_interband_ε2_from_800_to_2500_nm": 30}, "ground_state": {"method": "r²SCAN", "program": "dft", "energy_above_hull_meV_per_atom": 0, "magnetic_order": "none"}, "notes_on_the_results": {"notes": ["The free electrons' plasma energy is 5.56 eV (5.6 across c and 5.5 along c). The mean ε₁ first rises through zero at 1.29 eV, but with an ε₂ of 30 that is too damped to count as a plasmon. The lowest zero that is sharp, or has little loss, is the plasmon at 22.76 eV.", "Up to 8 eV, the mean ε₂ of the transitions between bands has local peaks of 38 at 0.9 eV and 32 at 2.8 eV. It is already over 1 at 0.3 eV, the lowest energy that is looked at, so no onset is given. A clear window, in which it stays under 1 just above the plasmon, is looked for only where the plasmon lies under 5 eV.", "At 633 nm, depending on the polarisation, it reflects 49% across c and 45% along c, a contrast of 5 points by the unrounded values.", "Between 0.5 and 5 eV, a small sphere of it in water absorbs with its most prominent peak at 1.99 eV, where its cross-section for each volume is 12 μm² per μm³ and ε is 2.8 + 12i. By 5 eV that cross-section has risen further, to 41. The sphere's plasmon needs ε₁ near −3.5 and a small ε₂.", "From 2.83 eV to 3.39 eV, ε₁ is negative for one polarisation and positive for another, and that is the widest of several such stretches. But to count as hyperbolic it has to be larger in size than ε₂ in both, and no such range is 0.05 eV wide. Within that stretch it comes nearest at 3.04 eV, where ε is −2.3 + 24i across c and 14 + 31i along c."]}, "run_times": {"this_property": ["r²SCAN single point with independent-particle optics (4 atoms, 972 k-points, 80 bands, k·p interpolation between the k-points): 60 s on 4 vCPUs (AMD EPYC)."]}}